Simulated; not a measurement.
{"formula": "C7H13N5", "space_group": "P-1", "property": "band gap", "method": {"name": "HSE06, without phonons or spin–orbit coupling, but for the values that name the coupling", "program": "dft", "known_error": "In our tests on crystals of molecules or rare-gas atoms, HSE06's gap was 2 to 4.6 eV narrower than our G₀W₀'s and 3.8 narrower than one measured band gap, though 0.3 above one edge of absorption."}, "notes": ["HSE06's band edges were sought on its k-mesh, at points where the ground state's bands lie at or near their edges, and where its own levels pointed to a narrower gap. So a place that symmetry doesn't fix is usually taken from those bands, and is only rough.", "Coordinates of k are in the reciprocal axes of the conventional cell."], "values": {"band_gap_eV": 6.9, "gap_type": "indirect", "valence_top_at": "zone-boundary point k = (0, 0.5, −0.5)", "conduction_bottom_at": "near k = (−0.55, 0.36, 0.25)", "least_direct_gap_eV": 6.95, "least_direct_gap_at": "zone-boundary point k = (0.5, −0.5, 0)", "band_gap_with_spin_orbit_eV": 6.9}, "structure": {"cell": {"a": 6.048, "b": 8.052, "c": 8.581, "alpha": 89.57, "beta": 110.58, "gamma": 91.33}, "sites": [["C", "2i", 0.0679, 0.4381, 0.3087], ["C", "2i", 0.0721, 0.2651, 0.2419], ["C", "2i", 0.1037, 0.9091, 0.2807], ["C", "2i", 0.129, 0.014, 0.8015], ["C", "2i", 0.1638, 0.4773, 0.785], ["C", "2i", 0.3623, 0.7609, 0.8446], ["C", "2i", 0.3729, 0.5858, 0.7838], ["H", "2i", 0.053, 0.2661, 0.11], ["H", "2i", 0.0942, 0.4276, 0.4413], ["H", "2i", 0.1229, 0.8428, 0.6205], ["H", "2i", 0.1719, 0.3572, 0.7296], ["H", "2i", 0.173, 0.454, 0.9133], ["H", "2i", 0.1721, 0.0105, 0.9361], ["H", "2i", 0.2189, 0.5101, 0.3011], ["H", "2i", 0.2347, 0.2037, 0.3147], ["H", "2i", 0.2681, 0.08, 0.7704], ["H", "2i", 0.3785, 0.5918, 0.6579], ["H", "2i", 0.375, 0.7639, 0.975], ["H", "2i", 0.4995, 0.8425, 0.8286], ["H", "2i", 0.4611, 0.4685, 0.1377], ["N", "2i", 0.1308, 0.8374, 0.7464], ["N", "2i", 0.1901, 0.8611, 0.4397], ["N", "2i", 0.2565, 0.881, 0.2038], ["N", "2i", 0.4043, 0.8023, 0.4611], ["N", "2i", 0.4433, 0.8133, 0.3207]], "relaxed_in": "r²SCAN+rVV10", "starting_structure": "a measured one from the Crystallography Open Database"}, "ground_state": {"method": "r²SCAN+rVV10", "program": "dft", "energy_above_hull_meV_per_atom": 194, "band_gap_eV": 5.66, "magnetic_order": "none"}, "notes_on_the_results": {"notes": ["Spin–orbit coupling doesn't change the gap in r²SCAN on this structure, and so is taken not to change HSE06's.", "The remaining notes are on the crystal's structure and ground state.", "Its volume ends 7% smaller than in the measured structure from which it began. The calculation leaves out thermal and zero-point expansion."]}, "run_times": {"this_property": ["HSE06 single point with band energies (50 atoms, 18 k-points, bands at 8 k-points): 17 s on 16 vCPUs (AMD EPYC).", "r²SCAN single point, 2 runs (50 atoms): 7 s (32 k-points) and 14 s (120 k-points) on 16 vCPUs (AMD EPYC).", "r²SCAN single point with band energies, 3 runs (50 atoms, 32 k-points): from 9 s (bands at 15 k-points) to 21 s (bands at 106 k-points) on 16 vCPUs (AMD EPYC), summing to 41 s.", "r²SCAN+SOC single point with band energies (50 atoms, 32 k-points, with a search for the band edges over many further k-points): 28 s on 16 vCPUs (AMD EPYC).", "Together these used 29 vCPU-minutes.", "Of these, the runs added for a study of the band edges with spin–orbit coupling (methods run: r²SCAN, r²SCAN+SOC) used 24 vCPU-minutes.", "A calculation may also rest on runs that weren't added for it."]}}